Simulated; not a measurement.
{"formula": "Ca2PtCu4Ge3", "space_group": "P-4m2", "property": "plasma frequency and Fermi velocity", "method": {"name": "r²SCAN", "program": "The DFT code and BoltzTraP2 26.3.1", "known_error": "In our tests on 28 metals, its plasma frequencies missed the measured ones by 13% in the median and were mostly too high, most of all in the magnets Fe and FeSn, at 1.7 and 2.6 times the measured."}, "notes": ["BoltzTraP2 interpolated the bands from 315 irreducible k-points. The sums over the Fermi surface are at 300 K, without spin–orbit coupling. The plasma frequency is Drude's, unscreened. All electrons are taken to have one mean free path λ, which isn't calculated. Correlations that make electrons heavier are left out."], "values": {"plasma_frequency_eV": 4.99, "rms_fermi_velocity_1e5_m_per_s": 6.73, "resistivity_times_mean_free_path_1e-16_ohm_m2": 14.0, "lowest_plasma_frequency_eV": 2.2, "highest_plasma_frequency_eV": 5.91, "resistivity_times_mean_free_path_along_best_axis_1e-16_ohm_m2": 10.1, "resistivity_times_mean_free_path_along_worst_axis_1e-16_ohm_m2": 58.7}, "structure": {"cell": {"a": 4.084, "c": 10.279}, "sites": [["Ca", "2g", 0, 0.5, 0.2518], ["Pt", "1a", 0, 0, 0], ["Cu", "1c", 0.5, 0.5, 0.5], ["Cu", "1d", 0, 0, 0.5], ["Cu", "2g", 0, 0.5, 0.8584], ["Ge", "1b", 0.5, 0.5, 0], ["Ge", "2g", 0, 0.5, 0.6288]], "relaxed_in": "r²SCAN", "starting_structure": "a calculated one from the Alexandria database"}, "ground_state": {"method": "r²SCAN", "program": "dft", "energy_above_hull_meV_per_atom": 99, "magnetic_order": "none"}, "notes_on_the_results": {"notes": ["The plasma frequency is 5.91 eV in the ab plane and 2.20 along c, with a root mean square of 4.99. On their own k-mesh, these sums have 0.36 states per eV and atom at the Fermi level.", "The resistivity times λ is 10.1 × 10⁻¹⁶ Ω m² in the ab plane and 58.7 along c, with a harmonic mean of 14.0."]}, "run_times": {"this_property": ["r²SCAN single point with band energies (10 atoms, 256 k-points, bands at 56 k-points): 46 s on 4 vCPUs (Intel Xeon).", "r²SCAN single point with band energies, 4 runs (10 atoms, 256 k-points): from 24 s (bands at 135 k-points) to 51 s (bands at 320 k-points) on 16 vCPUs (Intel Xeon), summing to 2.3 min.", "BoltzTraP2, band interpolation and Boltzmann transport, 3 runs (10 atoms): from 5 s (6 bands, 135 irreducible k-points) to 6 s (7 bands, 315 irreducible k-points) on 4 vCPUs (Intel Xeon), summing to 17 s.", "Together these used 41 vCPU-minutes."]}}